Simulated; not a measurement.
{"formula": "Rh2CuSn", "space_group": "Fm-3m", "property": "relaxed structure and ground state", "method": {"name": "PBE", "program": "VASP 6.6.1", "in_general": "The crystal is relaxed with density functional theory in VASP, a plane-wave PAW code, using PBE, a GGA functional, with spin. DFT starts from a learned potential's guess (PET-MAD or PET-OMat) where that lies near the starting structure, and from the starting structure too where the guess goes far. A few collinear magnetic orders are tried wherever a moment survives, and the relaxation keeps the starting symmetry unless such an order lowers it. All this is at 0 K, for perfectly ordered crystals, without zero-point energy, spin–orbit coupling, a Hubbard U or long-range dispersion forces. VASP gives the energies, forces and stresses, and our own optimiser moves the atoms and the cell, with the stress corrected for the finite cutoff."}, "values": {"volume_Å3_per_atom": 15.01, "density_g_per_cm3": 10.73, "formation_energy_eV_per_atom": -0.329, "band_gap_eV": 0.0, "magnetic_order": "none"}, "structure": {"cell": {"a": 6.216}, "sites": [["Rh", "8c", 0.25, 0.25, 0.25], ["Cu", "4a", 0, 0, 0], ["Sn", "4b", 0.5, 0.5, 0.5]], "relaxed_in": "PBE", "starting_structure": "a measured one from the Crystallography Open Database", "before_relaxation": {"space_group": "Fm-3m", "cell": {"a": 6.146}, "sites": [["Rh", "8c", 0.25, 0.25, 0.25], ["Cu", "4a", 0, 0, 0], ["Sn", "4b", 0.5, 0.5, 0.5]]}}, "measured": ["Measured at an unlisted temperature: a = 6.146 Å (Suits, Solid State Communications 18, 423, 1976; COD 1525353). The relaxed volume is 3.5% larger."], "notes_on_the_results": {"notes": ["Relaxed Rh₂CuSn: space group Fm-3m, 4 atoms in the primitive cell, 15.01 Å³ per atom, 10.73 g/cm³", "Neighbours: Rh has 4 Cu at 2.69 Å, 4 Sn at 2.69 Å and 6 Rh at 3.11 Å. Cu has 8 Rh at 2.69 Å and 6 Sn at 3.11 Å. Sn has 8 Rh at 2.69 Å and 6 Cu at 3.11 Å.", "Formation energy: −0.329 eV per atom, from fcc Rh (space group Fm-3m), fcc Cu (space group Fm-3m) and grey Sn (space group Fd-3m).", "Magnetism: no moments. No lower state came from starting with parallel spins.", "Band gap (PBE): none, so it is a metal. The density of states at the Fermi level, averaged over about 0.1 eV, is 0.43 per eV per atom."]}, "run_times": {"this_calculation": ["VASP, PBE single point, 3 runs (4 atoms, light settings): from 9 s (7×7×7 k-mesh) to 19 s (7×7×7 k-mesh, spin-polarised) on 16 vCPUs, summing to 42 s.", "The learned potential PET-OMat, finite-difference Hessian to precondition DFT's relaxation, 2 runs (4 atoms): 8 to 10 s each on 4 vCPUs (Intel Xeon).", "VASP, PBE relaxation, 2 runs (4 atoms, 2 steps): 32 s (7×7×7 k-mesh) and 44 s (12×12×12 k-mesh) on 16 vCPUs.", "VASP, PBE single point with band energies (4 atoms, 9×9×9 k-mesh, bands at 72 k-points): 23 s on 16 vCPUs (Intel Xeon).", "Together these used 39 vCPU-minutes."]}}